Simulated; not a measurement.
{"formula": "Ta5Si3", "space_group": "I4/mcm", "property": "plasma frequency and Fermi velocity", "method": {"name": "r²SCAN", "program": "The DFT code and BoltzTraP2 26.3.1", "known_error": "In our tests on 28 metals, its plasma frequencies missed the measured ones by 13% in the median and were mostly too high, most of all in the magnets Fe and FeSn, at 1.7 and 2.6 times the measured."}, "notes": ["BoltzTraP2 interpolated the bands from 1352 irreducible k-points. The sums over the Fermi surface are at 300 K, without spin–orbit coupling. The plasma frequency is Drude's, unscreened. All electrons are taken to have one mean free path λ, which isn't calculated. Correlations that make electrons heavier are left out."], "caution": "The crystal's structure or ground state is in some doubt; see the notes after the results.", "values": {"plasma_frequency_eV": 3.94, "rms_fermi_velocity_1e5_m_per_s": 5.34, "resistivity_times_mean_free_path_1e-16_ohm_m2": 17.7, "lowest_plasma_frequency_eV": 3.9, "highest_plasma_frequency_eV": 4.02, "resistivity_times_mean_free_path_along_best_axis_1e-16_ohm_m2": 16.9, "resistivity_times_mean_free_path_along_worst_axis_1e-16_ohm_m2": 18.2}, "structure": {"cell": {"a": 6.526, "c": 11.865}, "sites": [["Ta", "4c", 0, 0, 0], ["Ta", "16l", 0.1651, 0.6651, 0.1499], ["Si", "4a", 0, 0, 0.25], ["Si", "8h", 0.3703, 0.8703, 0]], "relaxed_in": "r²SCAN", "starting_structure": "a measured one from the Crystallography Open Database"}, "ground_state": {"method": "r²SCAN", "program": "dft", "energy_above_hull_meV_per_atom": 0, "magnetic_order": "none"}, "notes_on_the_results": {"notes": ["The plasma frequency is 3.90 eV in the ab plane and 4.02 along c, with a root mean square of 3.94.", "The resistivity times λ is 18.2 × 10⁻¹⁶ Ω m² in the ab plane and 16.9 along c, with a harmonic mean of 17.7.", "The remaining notes are on the crystal's structure and ground state.", "Learned potentials relaxed some other structures of this formula and put them higher, and DFT didn't calculate them, so one may still be lower."]}, "run_times": {"this_property": ["r²SCAN single point with band energies, 10 runs (16 atoms, 200 k-points): from 6 s (bands at 84 k-points) to 73 s (bands at 676 k-points) on 16 vCPUs (AMD EPYC), summing to 4.6 min.", "BoltzTraP2, band interpolation and Boltzmann transport, 5 runs (16 atoms, 8 bands): from 4 s (38 irreducible k-points) to 17 s (1,352 irreducible k-points) on 4 vCPUs (AMD EPYC), summing to 39 s.", "Together these used 76 vCPU-minutes."]}}